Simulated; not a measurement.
{"formula": "Ag3NSeO3", "space_group": "R3c", "property": "Seebeck coefficient against doping and temperature", "of": {"carriers": "electrons"}, "method": {"name": "Boltzmann equation at a constant relaxation time, on r²SCAN's bands with spin–orbit coupling", "program": "The DFT code and BoltzTraP2 26.3.1", "known_error": "In our tests on 18 doped crystals with gaps under 1 eV in r²SCAN, it missed 76 measured coefficients by 24 μV/K in the median, and nine in ten by under 100."}, "notes": ["BoltzTraP2 interpolated the bands from 129 k-points that symmetry leaves distinct, and misses further points near the edges by about 1 meV.", "Each mass is that of one parabolic band with as many electrons and the same conductivity or Seebeck coefficient. Those are of the electrons alone, and count the undoped crystal's own among them.", "The values without an axis are for grains of all orientations side by side.", "While one sign of carrier conducts, the coefficient depends on how the relaxation time changes with energy, and not on its length. The second set of values has scattering in proportion to the density of states, which in doped crystals missed measurements by more, nearly always falling short, and sometimes had the wrong sign.", "The highest power factor is sought among the dopings of 10¹⁷ to 10²¹ per cm³ that give the coefficient the carriers' own sign, and leave the Fermi level within 0.5 eV of the gap.", "Doping only moves the Fermi level in the static crystal's bands, which is crude at 10²¹ per cm³. Phonon drag and polarons are left out, and whether the crystal can be so doped or so heated isn't calculated.", "The remaining notes are on the crystal's structure and ground state.", "r²SCAN puts Cu's and Ag's filled d levels too high, so such a compound's gap is typically 0.8 to 1.5 eV too narrow, and can close."], "caution": "Some of these results are doubtful; see the notes after them.", "values": {"net_doping_per_cm3": [1e+18, 1e+19, 1e+20, 1e+21], "seebeck_coefficient_microvolt_per_K": {"300 K": [-397, -207, -66, null], "600 K": [-488, -292, -120, null], "900 K": [-461, -343, -162, null]}, "seebeck_coefficient_with_scattering_by_density_of_states_microvolt_per_K": {"300 K": [-348, -164, -42, null], "600 K": [-438, -245, -83, null], "900 K": [-457, -294, -118, null]}, "seebeck_coefficient_by_axis_microvolt_per_K": {"a": {"300 K": [-397, -206, -65, null], "600 K": [-486, -291, -119, null], "900 K": [-470, -342, -160, null]}, "c": {"300 K": [-399, -209, -67, null], "600 K": [-490, -295, -123, null], "900 K": [-437, -346, -166, null]}}, "conductivity_over_relaxation_time_1e18_per_ohm_m_s": {"300 K": [0.059, 0.58, 5.6, null], "600 K": [0.057, 0.57, 5.5, null], "900 K": [0.084, 0.56, 5.4, null]}, "conductivity_over_relaxation_time_by_axis_1e18_per_ohm_m_s": {"a": {"300 K": [0.064, 0.64, 6.0, null], "600 K": [0.062, 0.62, 5.9, null], "900 K": [0.09, 0.6, 5.7, null]}, "c": {"300 K": [0.048, 0.48, 4.7, null], "600 K": [0.047, 0.47, 4.7, null], "900 K": [0.072, 0.47, 4.6, null]}}, "undoped_seebeck_coefficient_microvolt_per_K": {"600 K": -573, "900 K": -417}, "undoped_seebeck_coefficient_with_scattering_by_density_of_states_microvolt_per_K": {"600 K": -757, "900 K": -503}, "undoped_seebeck_coefficient_by_axis_microvolt_per_K": {"a": {"600 K": -623, "900 K": -446}, "c": {"600 K": -455, "900 K": -347}}, "undoped_conductivity_over_relaxation_time_1e18_per_ohm_m_s": {"600 K": 0.0015, "900 K": 0.051}, "undoped_conductivity_over_relaxation_time_by_axis_1e18_per_ohm_m_s": {"a": {"600 K": 0.0016, "900 K": 0.054}, "c": {"600 K": 0.0013, "900 K": 0.046}}, "undoped_carriers_of_each_sign_per_cm3": {"600 K": 2.3e+16, "900 K": 8.3e+17}, "fermi_level_above_the_conduction_band_bottom_eV": {"300 K": [-0.05, 0.02, 0.16, null], "600 K": [-0.16, -0.04, 0.14, null], "900 K": [-0.26, -0.11, 0.12, null]}, "conductivity_mass_in_electron_masses": {"300 K": [0.48, 0.48, 0.51, null], "600 K": [0.49, 0.5, 0.51, null], "900 K": [0.51, 0.51, 0.53, null]}, "seebeck_mass_in_electron_masses": {"300 K": [0.47, 0.47, 0.48, null], "600 K": [0.48, 0.48, 0.49, null], "900 K": [0.48, 0.48, 0.49, null]}, "highest_power_factor_over_relaxation_time_1e10_W_per_m_K2_s": {"300 K": 2.9, "600 K": 7.9, "900 K": 14}, "doping_at_that_power_factor_per_cm3": {"300 K": 3e+19, "600 K": 8e+19, "900 K": 1e+20}, "seebeck_coefficient_at_that_power_factor_microvolt_per_K": {"300 K": -133, "600 K": -132, "900 K": -136}, "gap_of_these_bands_eV": 0.93}, "structure": {"cell": {"a": 8.462, "c": 11.555}, "sites": [["Ag", "18b", 0.0609, 0.2614, 0], ["N", "6a", 0, 0, 0.068], ["Se", "6a", 0, 0, 0.2174], ["O", "18b", 0.0733, 0.2086, 0.2726]], "relaxed_in": "r²SCAN", "starting_structure": "a measured one from the Crystallography Open Database"}, "ground_state": {"method": "r²SCAN", "program": "dft", "energy_above_hull_meV_per_atom": 327, "magnetic_order": "none"}, "notes_on_the_results": {"notes": ["The undoped crystal's own electrons and holes change the coefficient by 10 μV/K or more up to 10¹⁸ per cm³ at 900 K, and the second set's often at heavier doping and lower temperature too. Those values hang on the gap, and on giving electrons and holes the same relaxation time. r²SCAN usually makes a gap too narrow. HSE06 gives these bands a gap of 1.84 eV.", "The bands have a gap of 0.93 eV, against a gap of 0.94 eV without spin–orbit coupling.", "Within 0.3 eV of their bottom, the conduction bands have minima at Γ (one valley).", "The undoped values hang on the gap, and the coefficient above all on the assumption that electrons and holes have the same relaxation time. At 600 K they hold only for a perfect crystal, since a real one's defects can outnumber so few carriers. At 600 K the coefficient can be tens of μV/K off, since the sums count no state over 18 kT from the Fermi level. At 300 K the gap is too wide for the sums to give them.", "A null Seebeck coefficient at one doping is where the Fermi level would lie over 0.5 eV beyond the gap, which wasn't calculated."]}, "run_times": {"this_property": ["r²SCAN+SOC single point with band energies, 3 runs (16 atoms, 108 k-points): from 29 s (bands at 16 k-points) to 84 s (bands at 123 k-points) on 16 vCPUs (AMD EPYC), summing to 2.5 min.", "BoltzTraP2, band interpolation and Boltzmann transport (16 atoms, 14 bands, 129 irreducible k-points): 4 s on 4 vCPUs (AMD EPYC).", "BoltzTraP2, band interpolation and search for valleys (16 atoms, 14 bands, 129 irreducible k-points): 2 s on 4 vCPUs (AMD EPYC).", "Together these used 40 vCPU-minutes."]}}